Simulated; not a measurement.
{"formula": "FrZnGaF6", "space_group": "Imma", "property": "orbital make-up of the electronic states", "method": {"name": "r²SCAN, with Löwdin's projections of the states", "program": "our DFT code", "known_error": "In our tests on 61 crystals, our DFT code and VASP agreed within 0.05 eV on a centre and 1 point on a share nine times in ten, but another choice of orbitals often changes a share by 10 to 60% of itself, and typically moves a centre by 0.1 eV, or by 0.3 for an early metal's d and 0.7 for a metal's p."}, "notes": ["Our DFT code projects the states on free atoms' orbitals, made orthogonal by Löwdin's method, and our own script averages over energy, so counts and shares are approximate.", "A shell's centre is the mean energy of the middle 80% of its filled states, over all its element's atoms, and its marks are the means around their 10% and 90% points. Its count includes its share of the bonds, so a formally empty shell has one too.", "What a shell has below the lowest energy that is counted, as in the 2s bands of N, O and F, is left out, so its count can be short.", "In our tests against measurement (in arXiv:1505.05245 and arXiv:2007.11150), r²SCAN put the d states of Zn and Cd 1.6 to 3.2 eV too high.", "Energies are from the valence-band top, and states are counted down to −12 eV, or −17 for Zn 3d and Ga 4s. A shell may have gaps between its marks, so its centre is a mean and needn't be a level. Weight in a distant band can pull a mark far out, and the centre too.", "The shares of the highest filled and the lowest empty state are means over any states that are degenerate with them. Those within 0.3 eV can differ, since a flatter band nearby can outweigh that state.", "The values leave out spin–orbit coupling.", "The remaining notes are on the crystal's structure and ground state.", "Nearly all the compounds of Fr from which the hull is built are copies of like elements' compounds, so a missing competing phase is likelier than usual.", "The gap of a halide in r²SCAN is typically 25 to 35% too narrow, by our tests."], "caution": "Some of these results are doubtful; see the notes after them.", "structure": {"cell": {"a": 7.298, "b": 7.343, "c": 10.382}, "sites": [["Fr", "4e", 0, 0.25, 0.6231], ["Zn", "4c", 0.25, 0.25, 0.25], ["Ga", "4a", 0, 0, 0], ["F", "4e", 0, 0.25, 0.3225], ["F", "4e", 0, 0.25, 0.9422], ["F", "16j", 0.1835, 0.0479, 0.1215]], "relaxed_in": "r²SCAN", "starting_structure": "a guess, made by putting other elements into another crystal's structure, with its cell estimated from like compounds, by learned potentials and a fit to DFT's volumes"}, "values": {"filled_shells": {"Zn 3d": {"electrons_per_atom": 10.0, "centre_eV": -2.96, "lower_mark_eV": -4.7, "upper_mark_eV": -0.9}, "Ga 4s": {"electrons_per_atom": 0.4, "centre_eV": -6.68, "lower_mark_eV": -7.2, "upper_mark_eV": -4.4}, "Ga 4p": {"electrons_per_atom": 0.6, "centre_eV": -4.6, "lower_mark_eV": -5.7, "upper_mark_eV": -2.7}, "F 2p": {"electrons_per_atom": 5.7, "centre_eV": -2.98, "lower_mark_eV": -5.2, "upper_mark_eV": -1.4}}, "shares_within_0.3_eV_of_the_valence_band_top_percent": {"F 2p": 55, "Zn 3d": 42, "the rest": 2}, "shares_within_0.3_eV_of_the_conduction_band_bottom_percent": {"Ga 4s": 20, "F 2p": 5, "the rest": 74}, "shares_of_the_highest_filled_state_percent": {"F 2p": 57, "Zn 3d": 41, "the rest": 2}, "shares_of_the_lowest_empty_state_percent": {"Ga 4s": 19, "F 2p": 4, "the rest": 77}}, "ground_state": {"method": "r²SCAN", "program": "our DFT code", "energy_above_hull_meV_per_atom": 0, "magnetic_order": "none"}, "notes_on_the_results": {"notes": ["The rest of the states lies in shells that aren't named, such as most elements' outer s, or in no orbital, as between the atoms. At the conduction-band bottom it is so large that the named shells are a poor description. Most metals' empty p shells aren't projected on, so their neighbours' counts and shares take in part of that weight."]}, "run_times": {"this_property": ["Our DFT code, r²SCAN single point with density of states (18 atoms, 5×5×5 k-mesh, 11×11×11 k-mesh for the density of states): 52 s on 16 vCPUs (Intel Xeon)."]}}